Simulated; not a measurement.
{"formula": "Bi2MgS4", "space_group": "C2/m", "property": "Seebeck coefficient against doping and temperature", "of": {"carriers": "holes"}, "method": {"name": "Boltzmann equation at a constant relaxation time, on r²SCAN's bands with spin–orbit coupling", "program": "The DFT code and BoltzTraP2 26.3.1", "known_error": "In our only tests with gaps over 1 eV in r²SCAN, on three oxides and TiCoSb, whose gaps reach 2.2 eV, it fell short of all 14 measured coefficients, typically by a third. Our checks add no k-points between the lines that a note describes, so a value can occasionally be off by several times what they show, above all where many bands cross near an edge, as in a supercell."}, "notes": ["Each mass is that of one parabolic band with as many holes and the same conductivity or Seebeck coefficient.", "The values without an axis are for grains of all orientations side by side. In so low a symmetry the axes are the conductivity's principal ones, which are found anew at each doping and temperature.", "While one sign of carrier conducts, the coefficient depends on how the relaxation time changes with energy, and not on its length. The second set of values has scattering in proportion to the density of states, which in doped crystals missed measurements by more, nearly always falling short, and sometimes had the wrong sign.", "Doping only moves the Fermi level in the static crystal's bands, which is crude at 10²¹ per cm³. Phonon drag and polarons are left out, and whether the crystal can be so doped or so heated isn't calculated.", "The remaining notes are on the crystal's structure and ground state.", "Without spin–orbit coupling, the gap in r²SCAN of a compound of Pb, Bi or Po can be far wider than the real one, as it is in PbTe and Bi₂Te₃.", "With spin–orbit coupling a gap in r²SCAN is usually too narrow, so it needn't be nearer the real one than the gap without."], "caution": "Some of these results are doubtful; see the notes after them.", "structure": {"cell": {"a": 12.774, "b": 3.919, "c": 15.033, "beta": 114.83}, "sites": [["Bi", "4i", 0.222, 0, 0.37], ["Bi", "4i", 0.3532, 0, 0.1367], ["Mg", "2a", 0, 0, 0], ["Mg", "2c", 0, 0, 0.5], ["S", "4i", 0.0099, 0, 0.1717], ["S", "4i", 0.1659, 0, 0.6766], ["S", "4i", 0.3441, 0, 0.9605], ["S", "4i", 0.3936, 0, 0.5476]], "relaxed_in": "r²SCAN", "starting_structure": "a calculated one from the Open Quantum Materials Database"}, "values": {"net_doping_per_cm3": [1e+18, 1e+19, 1e+20, 1e+21], "seebeck_coefficient_microvolt_per_K": {"300 K": [586, 388, 200, 53], "600 K": [676, 478, 282, 112], "900 K": [724, 531, 335, 154]}, "seebeck_coefficient_with_scattering_by_density_of_states_microvolt_per_K": {"300 K": [529, 332, 148, 39], "600 K": [629, 431, 238, 94], "900 K": [681, 492, 297, 128]}, "seebeck_coefficient_by_axis_microvolt_per_K": {"best conducting": {"300 K": [584, 386, 192, 103], "600 K": [645, 446, 248, 151], "900 K": [762, 572, 374, 176]}, "second": {"300 K": [612, 416, 236, 3], "600 K": [731, 533, 337, 62], "900 K": [691, 494, 296, 120]}, "third": {"300 K": [549, 352, 163, 33], "600 K": [639, 441, 246, 74], "900 K": [692, 503, 308, 144]}}, "conductivity_over_relaxation_time_1e18_per_ohm_m_s": {"300 K": [0.018, 0.18, 1.6, 10], "600 K": [0.013, 0.13, 1.2, 9.6], "900 K": [0.011, 0.11, 1.1, 9.3]}, "conductivity_over_relaxation_time_by_axis_1e18_per_ohm_m_s": {"best conducting": {"300 K": [0.031, 0.31, 2.9, 15], "600 K": [0.02, 0.2, 1.9, 16], "900 K": [0.015, 0.15, 1.5, 16]}, "second": {"300 K": [0.013, 0.13, 1.3, 13], "600 K": [0.014, 0.14, 1.4, 11], "900 K": [0.014, 0.14, 1.3, 9.4]}, "third": {"300 K": [0.0086, 0.084, 0.71, 3.3], "600 K": [0.0047, 0.046, 0.43, 2.5], "900 K": [0.0034, 0.033, 0.32, 2.3]}}, "undoped_seebeck_coefficient_microvolt_per_K": {"900 K": -288}, "undoped_seebeck_coefficient_with_scattering_by_density_of_states_microvolt_per_K": {"900 K": -490}, "undoped_seebeck_coefficient_by_axis_microvolt_per_K": {"best conducting": {"900 K": -469}, "second": {"900 K": 186}, "third": {"900 K": -134}}, "undoped_conductivity_over_relaxation_time_1e18_per_ohm_m_s": {"900 K": 0.0012}, "undoped_conductivity_over_relaxation_time_by_axis_1e18_per_ohm_m_s": {"best conducting": {"900 K": 0.0024}, "second": {"900 K": 0.00075}, "third": {"900 K": 0.00052}}, "undoped_carriers_of_each_sign_per_cm3": {"900 K": 3.8e+16}, "fermi_level_below_the_valence_band_top_eV": {"300 K": [-0.11, -0.05, 0.01, 0.13], "600 K": [-0.29, -0.17, -0.05, 0.12], "900 K": [-0.49, -0.31, -0.13, 0.09]}, "conductivity_mass_in_electron_masses": {"300 K": [1.6, 1.6, 1.7, 2.7], "600 K": [2.2, 2.2, 2.3, 2.9], "900 K": [2.6, 2.6, 2.6, 3.0]}, "seebeck_mass_in_electron_masses": {"300 K": [2.0, 2.0, 2.1, 1.8], "600 K": [2.1, 2.1, 2.1, 2.1], "900 K": [2.1, 2.1, 2.1, 2.1]}, "highest_power_factor_over_relaxation_time_1e10_W_per_m_K2_s": {"300 K": 6.9, "600 K": 13, "900 K": 22}, "doping_at_that_power_factor_per_cm3": {"300 K": 2e+20, "600 K": 4e+20, "900 K": 1e+21}, "seebeck_coefficient_at_that_power_factor_microvolt_per_K": {"300 K": 158, "600 K": 167, "900 K": 154}, "gap_of_these_bands_eV": 1.45}, "ground_state": {"method": "r²SCAN", "program": "dft", "energy_above_hull_meV_per_atom": 0, "magnetic_order": "none"}, "notes_on_the_results": {"notes": ["The bands have a gap of 1.45 eV, against a gap of 1.98 eV without spin–orbit coupling.", "The sums count the calculated bands' states within 1.2 eV of the band edges, with BoltzTraP2's limit on the Fermi function's argument (fd._FD_XMAX) set to 60. For the second set, our script finds the mean squared velocity at each energy in bins of 0.005 meV, on up to eight randomly shifted k-meshes.", "BoltzTraP2 interpolated the bands from 2,286 k-points that symmetry leaves distinct, and misses further points near the edges by about 1 meV. The crystal's lattice planes lie up to 13.6 Å apart, so each k-point near a band edge was put on a line of 16 across the zone, at right angles to those planes. As a check, the sums were repeated with lines of half as many, and with a Fourier series that is smoother from one line to the next, each time with other random shifts. That changes the given tables of Seebeck coefficients and conductivities by 1% or less, with a coefficient's size taken as at least 86 μV/K and at most 500.", "The undoped values hang on the gap, and the coefficient above all on the assumption that electrons and holes have the same relaxation time. At 900 K they hold only for a perfect crystal, since a real one's defects can outnumber so few carriers. At 300 and 600 K so few carriers cross the gap that they aren't given.", "The highest power factor is sought among the dopings of 10¹⁷ to 10²¹ per cm³ that give the coefficient the carriers' own sign, and leave the Fermi level within 0.5 eV of the gap. At 900 K it is still rising at one of those limits."]}, "run_times": {"this_property": ["r²SCAN+SOC single point with band energies, 3 runs (14 atoms, 36 k-points): from 22 s (bands at 43 k-points) to 58 s (bands at 145 k-points) on 16 vCPUs (AMD EPYC), summing to 2.1 min.", "r²SCAN+SOC single point with band energies, 9 runs (14 atoms, 36 k-points): from 62 s (bands at 227 k-points) to 2.8 min (bands at 226 k-points) on 16 vCPUs (Intel Xeon), summing to 17 min.", "BoltzTraP2, band interpolation and Boltzmann transport, 3 runs (14 atoms, 13 bands): from 11 s (1,150 irreducible k-points) to 47 s (2,286 irreducible k-points) on 4 vCPUs (AMD EPYC), summing to 1.7 min.", "Together these used 5.3 vCPU-hours."]}}